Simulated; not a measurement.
{"formula": "NpSbBr6", "space_group": "C2", "property": "electric field gradients and quadrupole couplings", "method": {"name": "r²SCAN+rVV10", "program": "dft", "known_error": "In our tests on 74 crystals, none a known magnet or with a U, 83 quadrupole couplings lay typically 10% from the measured ones, but small ones can be far off, and in four salts with nearly degenerate d orbitals Fe's Mössbauer splittings were mostly 1.6 to 3 times too large."}, "notes": ["The gradients are for atoms at rest. Vzz is the tensor's principal value of largest size. A coupling is the size of eQVzz/h, for the isotope's tabulated quadrupole moment Q (Stone, IAEA, INDC(NDS)-0833, 2021). A site's number counts its element's sites in the structure's order.", "Spin–orbit coupling is left out, which can move the gradients at and beside Np and Sb. In our tests it moved some heavy elements' by next to nothing, and Bi's in Bi₂Se₃ by over half.", "The gradients are those of the magnetic state, whose order, uneven filling of the orbitals or slight distortion can give a site a gradient or an asymmetry that the structure's symmetry forbids. Where it makes a site's atoms differ, the largest is given. An NQR line leaves out the hyperfine field of that order, which would split it.", "The remaining notes are on the crystal's structure and ground state.", "A partly filled 5f shell has several states in r²SCAN, and a calculation can end in one that is up to 0.1 eV per atom above the lowest, with another gap and another ranking of the magnetic orders.", "The ground state's moments on neptunium are the spins alone, without the orbital moments that spin–orbit coupling brings. The real moments on neptunium, and their order, may be quite different, or they may vanish.", "r²SCAN puts the filled 5f levels of neptunium too high and the empty ones too low, so the real gap may be much wider than r²SCAN's, as it was by 1.5 to 2 eV in our tests of three dioxides.", "With spin–orbit coupling a gap in r²SCAN+rVV10 is usually too narrow, so it needn't be nearer the real one than the gap without.", "r²SCAN+rVV10 can choose the wrong magnetic order, or give one to a crystal that really has none."], "caution": "Some of these results are doubtful; see the notes after them.", "structure": {"cell": {"a": 7.188, "b": 12.534, "c": 6.726, "beta": 110.87}, "sites": [["Np", "2a", 0, 0, 0], ["Sb", "2a", 0, 0.3319, 0], ["Br", "4c", 0.2375, 0.1712, 0.2584], ["Br", "4c", 0.2422, 0.3336, 0.7514], ["Br", "4c", 0.2517, 0.9923, 0.7456]], "relaxed_in": "r²SCAN+rVV10", "starting_structure": "a calculated one from the Open Quantum Materials Database"}, "values": {"sites": {"Np": {"Vzz_1e21_V_per_m2": null}, "Sb": {"Vzz_1e21_V_per_m2": -0.83, "asymmetry": 0.39, "isotope": "121Sb", "quadrupole_coupling_size_MHz": 10.9, "highest_NQR_line_MHz": 3.17}, "Br1": {"Vzz_1e21_V_per_m2": 22.0, "asymmetry": 0.64, "Vzz_axis": "towards a neighbouring Sb", "isotope": "79Br", "quadrupole_coupling_size_MHz": 164, "highest_NQR_line_MHz": 87.7}, "Br2": {"Vzz_1e21_V_per_m2": 21.8, "asymmetry": 0.64, "Vzz_axis": "towards a neighbouring Sb", "isotope": "79Br", "quadrupole_coupling_size_MHz": 163, "highest_NQR_line_MHz": 86.9}, "Br3": {"Vzz_1e21_V_per_m2": 21.1, "asymmetry": 0.65, "Vzz_axis": "towards a neighbouring Sb", "isotope": "79Br", "quadrupole_coupling_size_MHz": 157, "highest_NQR_line_MHz": 84.1}}}, "ground_state": {"method": "r²SCAN+rVV10", "program": "dft", "energy_above_hull_meV_per_atom": 55, "magnetic_order": "antiferromagnetic", "kind_of_order_is_decided_in_this_method": false}, "notes_on_the_results": {"notes": ["In 10²¹ V/m², Vzz comes out as −12.8 (asymmetry 0.89) at Np. That isn't given as a value, since the f shell may be partly filled, and this calculation can't be relied on for which of its orbitals are filled.", "By Löwdin's projections, Br1's p orbital along the axis of Vzz holds 1.63 electrons, and the two across it 1.84 each on average; Br2's p orbital along the axis of Vzz holds 1.63 electrons, and the two across it 1.84 each on average; Br3's p orbital along the axis of Vzz holds 1.64 electrons, and the two across it 1.84 each on average. These counts move charge from anions to cations, so they compare only between sites with like neighbours, and to about 0.03 electron. In our tests such counts followed large changes of a gradient, but not always those of about 10%.", "Where the asymmetry is near 1, Vzz's sign and axis say little.", "The remaining notes are on the crystal's structure and ground state.", "In its magnetic order, a distortion strains the crystal by up to 0.9% and shifts atoms by up to 0.04 Å, which is averaged out in the structure that is given.", "Its orders lie further apart than couplings of spins could put them, mostly by their fillings of the 5f orbitals, so the order is in doubt."]}, "run_times": {"this_property": ["r²SCAN+rVV10 single point with electric field gradients (16 atoms, 80 k-points, spin-polarised): 5.9 min on 16 vCPUs (Intel Xeon).", "r²SCAN+rVV10 single point (16 atoms, 80 k-points, spin-polarised): 4.2 min on 16 vCPUs (Intel Xeon).", "Together these used 2.7 vCPU-hours."]}}